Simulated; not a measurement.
{"formula": "CaMgAuGa", "space_group": "Amm2", "property": "orbital make-up of the electronic states", "method": {"name": "r²SCAN, with Löwdin's projections of the states", "program": "our DFT code", "known_error": "In our tests on 61 crystals, our DFT code and VASP agreed within 0.05 eV on a centre and 1 point on a share nine times in ten, but another choice of orbitals often changes a share by 10 to 60% of itself, and typically moves a centre by 0.1 eV, or by 0.3 for an early metal's d and 0.7 for a metal's p."}, "notes": ["Our DFT code projects the states on free atoms' orbitals, made orthogonal by Löwdin's method, and our own script averages over energy, so counts and shares are approximate.", "A shell's centre is the mean energy of the middle 80% of its filled states, over all its element's atoms, and its marks are the means around their 10% and 90% points. Its count includes its share of the bonds, so a formally empty shell has one too.", "Energies are from the Fermi level, and states are counted down to −12 eV, or −17 for Ga 4s and Ga 4p. A shell may have gaps between its marks, so its centre is a mean and needn't be a level. Weight in a distant band can pull a mark far out, and the centre too.", "Densities of states are of both spins, and are converged to about 5%, except beside narrow peaks and in dips. Those at the Fermi level are averaged over about 0.1 eV, so beside a steep edge they take in its tail.", "The rest of the states lies in shells that aren't named, such as most elements' outer s, or in no orbital, as between the atoms. Most metals' empty p shells aren't projected on, so their neighbours' counts and shares take in part of that weight.", "The empty d shell of Ca is projected on for the shares, and not for the counts.", "The d shell of Ca is wide enough to take in part of the neighbours' states, so its weight at the Fermi level can be too high.", "These states are calculated without spin–orbit coupling, which would split Au 5d."], "values": {"filled_shells": {"Au 5d": {"electrons_per_atom": 9.7, "centre_eV": -5.26, "lower_mark_eV": -5.8, "upper_mark_eV": -4.5}, "Ga 4s": {"electrons_per_atom": 1.5, "centre_eV": -6.07, "lower_mark_eV": -8.6, "upper_mark_eV": -2.1}, "Ga 4p": {"electrons_per_atom": 3.0, "centre_eV": -2.43, "lower_mark_eV": -6.1, "upper_mark_eV": -0.4}}, "states_at_the_fermi_level_per_eV_per_atom": 0.36, "mean_states_per_eV_per_atom_in_ranges_from_the_fermi_level": {"−1.5 to 0 eV": 0.43, "−0.3 to 0 eV": 0.41, "0 to 0.3 eV": 0.36, "0 to 1.5 eV": 0.31}, "shares_at_the_fermi_level_percent": {"Ga 4p": 32, "Ca 3d": 26, "Au 5d": 4, "Ga 4s": 3, "the rest": 36}, "states_at_the_fermi_level_per_eV_per_atom_of_its_element": {"Ca 3d": 0.36, "Au 5d": 0.053, "Ga 4s": 0.043, "Ga 4p": 0.45}}, "structure": {"cell": {"a": 7.571, "b": 4.389, "c": 10.345}, "sites": [["Ca", "2a", 0, 0, 0], ["Ca", "2b", 0.5, 0, 0.1361], ["Mg", "4c", 0.1999, 0, 0.717], ["Au", "2a", 0, 0, 0.2887], ["Au", "2b", 0.5, 0, 0.8548], ["Ga", "4c", 0.309, 0, 0.4267]], "relaxed_in": "r²SCAN", "starting_structure": "a calculated one from the Open Quantum Materials Database"}, "ground_state": {"method": "r²SCAN", "program": "our DFT code", "energy_above_hull_meV_per_atom": 65, "magnetic_order": "none"}, "notes_on_the_results": {"notes": ["Within 1.5 eV of the Fermi level the density of states, per eV and atom and averaged over about 0.1 eV, is highest (0.49) at −0.85 eV. It stays above half of that from −2.73 to +0.97 eV, which reaches beyond those 1.5 eV. Within 1.5 eV of the Fermi level it is lowest (0.20) at +1.15 eV."]}, "run_times": {"this_property": ["Our DFT code, r²SCAN single point with density of states, 2 runs (8 atoms, 405 k-points, 2,304-point k-mesh for the density of states): 24 to 41 s each on 16 vCPUs.", "Of these, the runs added for the analysis of the shells (methods run: r²SCAN) used 6.4 vCPU-minutes.", "Of these, the runs added for the analysis of the Fermi level (methods run: r²SCAN) used 11 vCPU-minutes.", "A calculation may also rest on runs that weren't added for it."]}}